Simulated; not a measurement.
{"formula": "CuGeO3", "space_group": "Pbam", "property": "magnetic ground state among collinear orders", "method": {"name": "r²SCAN+U (U = 3 eV on Cu)", "program": "dft", "known_error": "It can choose the wrong order, or give one to a crystal that really has none, and on three antiferromagnets of divalent Cu in our tests, r²SCAN with a U made the strongest coupling 1.3 to 1.9 times the measured one. Its competing phases and elements may have used any of our builds. Put on one zero, their energies agreed within 0.13 meV per atom in nine of ten, but about one magnetic run in fifty ended in another state."}, "notes": ["The moments are spins alone, and a site's is that within a sphere whose radius is about 0.4 of its atom's shortest bond.", "A label such as Cu1 counts that element's sites, in the structure's order.", "A crystal with this formula and space group has been made, but this one began from another, predicted structure, and needn't have the same arrangement of atoms.", "In our tests on ten oxides and oxychlorides of divalent Cu, the gap in r²SCAN with a U missed measured ones by 0.4 eV on average, and was from 1.0 too narrow to 0.4 too wide."], "caution": "Some of these results are doubtful; see the notes after them.", "values": {"magnetic_order": "antiferromagnetic", "kind_of_order_is_decided_in_this_method": true, "net_moment_μB_per_formula_unit": 0.0, "site_moments_μB": {"Cu1": [0.73, -0.73], "Cu2": [0.71, -0.71], "O1": [0.12, -0.12], "O2": [0.1, -0.1]}, "list_of_orders": [{"order": "the ground state's order (spins opposed in half of the Cu1–Cu1 pairs at 2.90 Å, all of the Cu1–Cu2 pairs at 4.11 Å and 2/3 at 5.03 Å)", "energy_meV_per_magnetic_atom": -6.2}, {"order": "spins opposed in half of the Cu1–Cu1 pairs at 2.90 Å, all of the Cu1–Cu2 pairs at 4.11 Å and half at 5.03 Å", "energy_meV_per_magnetic_atom": -6.1}, {"order": "spins opposed in half of the Cu1–Cu1 pairs at 2.90 Å, all of the Cu1–Cu2 pairs at 4.11 Å and 1/3 at 5.03 Å", "energy_meV_per_magnetic_atom": -6.1}, {"order": "spins opposed in all of the Cu1–Cu1 pairs at 2.90 Å, all of the Cu1–Cu2 pairs at 4.11 Å and 1/3 at 5.03 Å", "energy_meV_per_magnetic_atom": -3.7}, {"order": "parallel spins", "energy_meV_per_magnetic_atom": 0}]}, "structure": {"cell": {"a": 8.219, "b": 10.076, "c": 5.8}, "sites": [["Cu", "4e", 0, 0, 0.2487], ["Cu", "4f", 0, 0.5, 0.2493], ["Ge", "4g", 0.1525, 0.2637, 0], ["Ge", "4h", 0.2376, 0.7071, 0.5], ["O", "4g", 0.0152, 0.6279, 0], ["O", "4g", 0.1075, 0.0949, 0], ["O", "4h", 0.0553, 0.6184, 0.5], ["O", "4h", 0.0937, 0.1012, 0.5], ["O", "8i", 0.2388, 0.8097, 0.252]], "relaxed_in": "r²SCAN+U (U = 3 eV on Cu)", "starting_structure": "a calculated one from the Open Quantum Materials Database"}, "ground_state": {"method": "r²SCAN+U", "program": "dft", "energy_above_hull_meV_per_atom": 14}, "notes_on_the_results": {"notes": ["By their coarse meshes of k-points, the list's energies can be several meV off.", "Spins are parallel out to 2.89 Å, and opposed in all of the Cu2–Cu2 pairs at 2.91 Å and in all of the Cu1–Cu1 pairs at 2.91 Å.", "This is the lowest state found from 52 collinear starts. The list's distances and energies, per Cu, are from rougher runs with fewer k-points, on the structure relaxed from parallel spins. With the two compared states relaxed and with the full k-points, this state lies 6.7 meV per Cu below parallel spins. In rougher runs, whose k-points may differ, another magnetic order lies only 2.7 meV per Cu above the one that is given, and has a gap in r²SCAN+U that is about 0.4 eV narrower. The list leaves out further states, from −6.0 up.", "The electrons with a U may settle in several states, and this is the lowest that a search found in this cell."]}}